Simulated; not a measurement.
{"formula": "C12H30IN6NaO6", "space_group": "R-3", "property": "band gap under pressure", "method": {"name": "r²SCAN+rVV10, from cells of slightly less and more volume with the shape and atoms relaxed, at 0 K", "program": "dft", "known_error": "In our tests of r²SCAN on nine mostly stiff crystals without moments, the gap's dE/d ln V was on average 1.0 eV from the measured one and its dE/dP 7 meV per GPa, though a soft crystal's error per GPa can be many times that."}, "notes": ["Its molecules, chains or layers are only weakly bound to one another, so the modulus, and any slope per GPa, is rough.", "The slopes leave out spin–orbit coupling, which can change them.", "The remaining notes are on the crystal's structure and ground state.", "In a crystal of molecules, the gap in r²SCAN+rVV10 was typically 35 to 45% narrower than by G₀W₀ in our tests.", "With spin–orbit coupling a gap in r²SCAN+rVV10 is usually too narrow, so it needn't be nearer the real one than the gap without."], "structure": {"cell": {"a": 10.838, "c": 14.215}, "sites": [["Na", "3a", 0, 0, 0], ["C", "18f", 0.0266, 0.1457, 0.2431], ["C", "18f", 0.0273, 0.148, 0.7875], ["O", "18f", 0.0321, 0.1735, 0.8859], ["N", "18f", 0.0474, 0.2831, 0.2108], ["H", "18f", 0.0324, 0.5608, 0.0958], ["H", "18f", 0.0252, 0.1448, 0.3203], ["H", "18f", 0.0353, 0.2673, 0.8923], ["H", "18f", 0.0458, 0.245, 0.7506], ["H", "18f", 0.0454, 0.4431, 0.8067], ["I", "3b", 0, 0, 0.5]], "relaxed_in": "r²SCAN+rVV10", "starting_structure": "a measured one from the Crystallography Open Database"}, "values": {"gap_slope_with_pressure_meV_per_GPa": 115, "gap_slope_with_log_volume_eV": -1.86, "least_direct_gap_slope_with_log_volume_eV": -1.86, "hydrostatic_bulk_modulus_GPa": 16.1}, "ground_state": {"method": "r²SCAN+rVV10", "program": "dft", "energy_above_hull_meV_per_atom": 134, "band_gap_eV": 4.12, "band_gap_with_spin_orbit_eV": 3.92, "magnetic_order": "none"}, "notes_on_the_results": {"notes": ["With 2% less and more volume (steps of 0.02 in ln V), and the shape and atoms relaxed, the pressure changes by +0.35 and −0.30 GPa, which is a bulk modulus of 16.1 GPa. Each 1% of volume changes a by 0.27% and c by 0.46%.", "The r²SCAN+rVV10 gap changes by +36 meV when squeezed and by −38 meV when stretched, so dE/d ln V is −1.86 eV and dE/dP is 115.3 meV per GPa.", "The gap stays direct, so the least direct gap has nearly the same slope."]}, "run_times": {"this_property": ["r²SCAN+rVV10 relaxation in a fixed cell, 5 runs (56 atoms, 100 k-points): from 11 s (1 step) to 43 s (8 steps) on 16 vCPUs (Intel Xeon), summing to 2.1 min.", "r²SCAN+rVV10 single point with band energies, 3 runs (56 atoms, 3×3×3 k-mesh, bands at 30 k-points): 9 to 19 s each on 16 vCPUs (Intel Xeon), summing to 44 s.", "Together these used 46 vCPU-minutes."]}}